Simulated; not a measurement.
{"material": "amorphous ZnSnO₃", "defect": "interstitial H", "method": "These results are calculated by density functional theory, in the hybrid HSE06 unless a key names another functional. The film is modelled by 6 periodic cells, with no surface, which were chosen from 8 for a low energy and a wide gap. First the learned potential PET-MAD-S 1.6 quenched them from the melt at about 60 K/ps, with springs to keep hot anions from pairing. r²SCAN then aged each by keeping whichever of over 100 local disturbances lowered it, and r²SCAN+rVV10 relaxed it to zero stress. Plain r²SCAN then relaxed its atoms once more. Each site is a random hollow of a cell. The film only relaxes about the defect, and isn't melted or annealed with it, so an impurity that was there during growth may be bonded otherwise. The search can move the defect by a bond or more, and to another place at each charge. Our plane-wave PAW DFT code relaxed each charge at fixed volume and spin, first in r²SCAN (500 eV) from distorted starts and from the neighbouring charges' structures, and then in HSE06 (450 eV) from the best of those, at the k-point (¼, ¼, ¼), with Γ too for the band edges. Spin–orbit coupling and zero-point motion are left out. Charged cells have Kumagai and Oba's correction, and vertical levels that of Gake et al., both in our own code, with the film's dielectric constants from perturbation theory in r²SCAN, at Γ in one to three of its cells.", "known_error": "In our tests, mostly on vacancies, H and main-group guests in oxides and nitrides, a site's thermodynamic level in HSE06 moved by 0.05 eV in VASP at the same structures (root mean square), by 0.2 in a cell four times as large, and by 0.2 with 60% more starts, which moved a mean of six sites by 0.1. Most hardly moved, and a few by 1 eV or more. Those starts moved HSE06's vertical levels by 0.4 eV, and formation energies in both HSE06 and r²SCAN by 0.2, apart from two sites in Si₃N₄. Where we compared them, HSE06's gaps of such cells lay from about 1.5 eV under measured ones (SiO₂ and AlN) to about 1 over (Nb₂O₅), so whether a level near an edge is in a real film's gap isn't settled.", "check_against_measurements": "In HSE06, eleven vertical levels in amorphous oxides were 0.9 eV from measured absorption, photoemission and detrapping energies (root mean square), which misses our bar of 0.6, though an absorption also has the attraction that these leave out. The error in a change was 1.2 eV, against 2.1 for predicting none. HSE06's thermodynamic levels in two silicate glasses failed against redox potentials in melts: under 80% of pairs were in order, and changes were worse than predicting none. A melt compensates each charge and these cells don't, and the errors follow the defect's charge, by about 1 eV for each unit.", "definitions": "A level is the Fermi level at which two relaxed charges are equal in energy, whatever barrier lies between them. A vertical level keeps the atoms of its first charge, and has no attraction between electron and hole. Each method's edges are its own highest filled and lowest empty levels of the same cell with nothing added. They can be tail states, and they and the film's own traps can lie on the miscoordinated atoms that a fast quench leaves. U is the level at which a charge gains an electron less that at which it loses one. It is given only at sites where every carrier is on or beside the defect, so its mean needn't be the difference of the mean levels. A carrier counts as spread if under about half of it lies in a sphere of 15 atoms' volume. So small a cell can't hold a shallow, hydrogen-like state. A state with no unpaired electron is spin-restricted. Each method has its own state of each charge, which is the lowest that it found, except that one with a spread carrier has to be 0.7 eV lower to count, and one with a carrier trapped elsewhere 0.5 eV. Charges that weren't tried can be lower, as the film itself can trap further carriers. A bond is any contact within 0.45 Å of the covalent radii's sum that no third atom bridges at over 80°. Formation energies have the Fermi level at the method's own valence edge, and exchange atoms with H₂ molecules. They leave out what the glass itself gained, where undoing the defect shows a gain. An atom's spin or share is that in its Voronoi cell.", "charges_tried": ["+1", "0", "−1"], "site": "2 of 6", "place_angstrom": [9.77, 8.51, 4.5], "the_host_cells_atoms_by_number_of_bonds_in_r2scan": {"O": {"3": 45, "4": 18}, "Sn": {"5": 6, "6": 15}, "Zn": {"3": 1, "4": 16, "5": 4}}, "structure_before_relaxing_made_from_the_r2scan_host": {"lattice_angstrom": [[10.832, 0.157, 0.045], [0.161, 10.828, 0.126], [0.05, 0.124, 10.786]], "positions_angstrom": {"O1": [7.28, -0.57, 0.47], "O2": [10.28, 3.53, 4.04], "O3": [2.62, 6.85, 2.33], "O4": [10.74, 2.54, 8.62], "O5": [5.34, 1.03, 0.39], "O6": [4.28, 2.23, 5.21], "O7": [0.46, 10.65, 7.97], "O8": [9.92, 6.3, 5.51], "O9": [4.39, 8.04, 4.31], "O10": [1.92, 6.47, 4.87], "O11": [2.83, 9.47, 8.55], "O12": [0.17, 2.83, 1.3], "O13": [7.66, 4.17, 1.11], "O14": [9.12, 6.74, 0.62], "O15": [7.57, 5.59, 3.53], "O16": [1.75, 1.35, 4.8], "O17": [0.41, 8.41, 3.28], "O18": [4.75, 5.29, 4.32], "O19": [4.87, 3.87, 10.19], "O20": [6.71, 4.65, 6.32], "O21": [9.94, 0.94, 10.78], "O22": [2.7, 4.18, 1.03], "O23": [7.06, 5.13, 9.09], "O24": [1.08, 6.51, 10.76], "O25": [10.76, 5.83, 2.49], "O26": [5.93, 1.9, 8.03], "O27": [9.7, 0.95, 5.51], "O28": [4.84, 3.27, 2.33], "O29": [9.82, 4.44, -0.44], "O30": [8.26, 7.7, 7.91], "O31": [2.02, 3.95, 3.64], "O32": [3.64, 6.99, 9.78], "O33": [3.99, 10.4, 5.9], "O34": [1.18, 4.23, 6.24], "O35": [2.93, 9.92, 3.08], "O36": [1.48, 7.09, 7.54], "O37": [-1.18, 8.91, 6.09], "O38": [4.21, 9.32, 0.66], "O39": [2.71, 1.56, 2.23], "O40": [9.89, 5.79, 8.17], "O41": [9.67, 9.1, 1.05], "O42": [6.54, 8.41, 2.37], "O43": [10.62, 8.41, 9.11], "O44": [4.95, 7.73, 7.36], "O45": [5.39, 0.21, 3.29], "O46": [6.78, 7.31, 10.35], "O47": [8.55, 10.86, 8.56], "O48": [5.07, 6.04, 1.7], "O49": [1.81, 4.07, 9.32], "O50": [3.94, 4.8, 7.3], "O51": [1.45, 9.39, 5.44], "O52": [8.63, 10.2, 3.62], "O53": [1.51, 9.02, 11.17], "O54": [6.7, 10.35, 6.12], "O55": [0.16, 11.2, 2.95], "O56": [2.75, 1.19, 10.45], "O57": [2.77, 1.43, 7.46], "O58": [6.71, 7.42, 5.26], "O59": [8.24, 1.8, 1.86], "O60": [7.07, 2.43, 4.32], "O61": [7.81, 2.42, 9.65], "O62": [5.51, -0.72, 8.87], "O63": [8.64, 2.92, 6.92], "Sn64": [5.4, 8.87, 5.83], "Sn65": [10.45, 10.08, 4.61], "Sn66": [9.1, 2.76, 0.29], "Sn67": [3.53, 0.73, 3.95], "Sn68": [3.55, 4.93, 2.71], "Sn69": [5.7, 10.12, 1.67], "Sn70": [0.89, 2.21, 3.1], "Sn71": [9.3, 10.88, 1.84], "Sn72": [7.09, 3.52, 8.0], "Sn73": [5.95, 6.79, 3.45], "Sn74": [2.37, 8.17, 3.92], "Sn75": [1.81, 7.9, 9.37], "Sn76": [9.7, 1.3, 7.5], "Sn77": [2.15, 10.49, 6.96], "Sn78": [0.85, 4.44, 0.28], "Sn79": [6.75, 0.69, 9.56], "Sn80": [0.47, 5.12, 4.43], "Sn81": [0.2, 7.51, 1.44], "Sn82": [3.96, 2.6, 11.47], "Sn83": [10.29, 7.51, 7.21], "Sn84": [8.54, 6.44, 9.51], "Zn85": [8.84, 2.72, 4.95], "Zn86": [5.46, 8.07, 9.18], "Zn87": [2.52, 2.88, 5.98], "Zn88": [5.37, 5.97, 6.77], "Zn89": [6.1, 5.05, 0.19], "Zn90": [3.61, 4.97, 9.21], "Zn91": [3.83, 7.4, 0.88], "Zn92": [5.63, 3.63, 4.93], "Zn93": [4.76, 1.12, 6.81], "Zn94": [10.32, 10.14, 9.84], "Zn95": [1.72, 2.03, 9.06], "Zn96": [7.82, 8.21, 0.88], "Zn97": [8.82, 5.42, 2.09], "Zn98": [2.51, 5.79, 6.59], "Zn99": [2.32, 10.43, 1.28], "Zn100": [7.88, -1.35, 7.1], "Zn101": [8.05, 5.95, 5.42], "Zn102": [3.93, 10.55, 9.74], "Zn103": [11.06, 4.34, 8.01], "Zn104": [6.79, 3.03, 2.44], "Zn105": [7.26, 11.3, 4.49], "H106": [9.77, 8.51, 4.5]}}, "gap_in_hse06_ev": 2.52, "gap_in_r2scan_ev": 1.28, "levels": [{"charges": "+1/0", "above_valence_edge_in_hse06_ev": null, "below_conduction_edge_in_hse06_ev": null, "notes_on_hse06": ["Here there is no value, as a carrier is spread over the cell at charge 0."]}, {"charges": "0/−1", "above_valence_edge_in_hse06_ev": null, "below_conduction_edge_in_hse06_ev": null, "notes_on_hse06": ["Here there is no value, as a carrier is spread over the cell at charge 0 and −1."]}], "states_in_hse06": [{"charge": "+1", "unpaired_electrons": 0, "carriers": "on or beside the defect", "lowest_of_the_charges_tried_at_fermi_levels": "throughout the gap", "formation_energy_in_hse06_ev": -3.01, "formation_energy_in_r2scan_ev": -2.05, "correction_included_in_hse06_ev": 0.14, "bonds_of_the_added_H": "O at 0.97 Å", "unpaired_electrons_tried_in_either_method": [0], "starts": {"HSE06": 1, "r²SCAN": 21}, "largest_force_ev_per_angstrom": 0.017, "relaxed_positions_of_atoms_that_moved_over_0.15_angstrom": {"O15": [7.82, 6.0, 3.33], "O30": [8.23, 7.58, 7.68], "O46": [6.87, 7.5, 10.19], "O50": [3.81, 4.7, 7.23], "Zn88": [5.13, 5.88, 6.53], "Zn89": [6.11, 4.89, 0.23], "Zn97": [8.94, 5.32, 1.84], "Zn101": [7.95, 6.23, 6.16], "Zn104": [6.79, 2.88, 2.41], "H106": [8.4, 6.56, 3.86]}}, {"charge": "0", "unpaired_electrons": 1, "carriers": "some spread over the cell", "bonds_of_the_added_H": "O at 0.97 Å", "atoms_with_most_spin": [{"atom": "Sn69", "spin": 0.02, "from_the_added_atom_angstrom": 5.1, "bonds": "O at 1.98, O at 1.98, O at 2.01, O at 2.05, O at 2.08 Å"}], "unpaired_electrons_tried_in_either_method": [1], "starts": {"HSE06": 2, "r²SCAN": 26}, "largest_force_ev_per_angstrom": 0.012, "relaxed_positions_of_atoms_that_moved_over_0.15_angstrom": {"O4": [10.64, 2.54, 8.73], "O15": [7.82, 5.98, 3.34], "O30": [8.23, 7.57, 7.69], "O46": [6.87, 7.48, 10.2], "O50": [3.8, 4.69, 7.22], "Zn88": [5.12, 5.87, 6.51], "Zn97": [8.94, 5.31, 1.85], "Zn101": [7.94, 6.23, 6.17], "Zn104": [6.79, 2.88, 2.4], "H106": [8.4, 6.53, 3.88]}}, {"charge": "−1", "unpaired_electrons": 0, "carriers": "some spread over the cell", "bonds_of_the_added_H": "O at 0.97 Å", "unpaired_electrons_tried_in_either_method": [0], "starts": {"HSE06": 1, "r²SCAN": 16}, "largest_force_ev_per_angstrom": 0.026, "relaxed_positions_of_atoms_that_moved_over_0.15_angstrom": {"O4": [10.63, 2.55, 8.75], "O15": [7.83, 5.97, 3.35], "O30": [8.23, 7.57, 7.7], "O46": [6.87, 7.45, 10.21], "O50": [3.79, 4.67, 7.22], "Zn88": [5.11, 5.86, 6.49], "Zn97": [8.94, 5.31, 1.85], "Zn101": [7.94, 6.23, 6.18], "Zn104": [6.79, 2.89, 2.39], "H106": [8.42, 6.5, 3.91]}}]}